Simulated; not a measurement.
{"formula": "ScPd2Au8", "space_group": "C2/m", "property": "orbital make-up of the electronic states", "method": {"name": "r²SCAN, with Löwdin's projections of the states", "program": "our DFT code", "known_error": "In our tests on 61 crystals, our DFT code and VASP agreed within 0.05 eV on a centre and 1 point on a share nine times in ten, but another choice of orbitals often changes a share by 10 to 60% of itself, and typically moves a centre by 0.1 eV, or by 0.3 for an early metal's d and 0.7 for a metal's p."}, "notes": ["Our DFT code projects the states on free atoms' orbitals, made orthogonal by Löwdin's method, and our own script averages over energy, so counts and shares are approximate.", "A shell's centre is the mean energy of the middle 80% of its filled states, over all its element's atoms, and its marks are the means around their 10% and 90% points. Its count includes its share of the bonds, so a formally empty shell has one too.", "Energies are from the Fermi level, and states are counted down to −12 eV, or −17 for Sc 3d. A shell may have gaps between its marks, so its centre is a mean and needn't be a level. Weight in a distant band can pull a mark far out, and the centre too.", "Densities of states are of both spins, and are converged to about 5%, except beside narrow peaks and in dips. Those at the Fermi level are averaged over about 0.1 eV, so beside a steep edge they take in its tail.", "The d shell of Sc is wide enough to take in part of the neighbours' states, so its weight in the filled states and at the Fermi level can be too high.", "These states are calculated without spin–orbit coupling, which would split Au 5d."], "caution": "Some of these results are doubtful; see the notes after them.", "values": {"filled_shells": {"Sc 3d": {"electrons_per_atom": 1.8, "centre_eV": -3.24, "lower_mark_eV": -6.4, "upper_mark_eV": -0.3}, "Pd 4d": {"electrons_per_atom": 9.5, "centre_eV": -2.17, "lower_mark_eV": -4.8, "upper_mark_eV": -0.9}, "Au 5d": {"electrons_per_atom": 9.7, "centre_eV": -4.53, "lower_mark_eV": -6.3, "upper_mark_eV": -2.4}}, "states_at_the_fermi_level_per_eV_per_atom": 0.39, "mean_states_per_eV_per_atom_in_ranges_from_the_fermi_level": {"−1.5 to 0 eV": 0.72, "−0.3 to 0 eV": 0.4, "0 to 0.3 eV": 0.39, "0 to 1.5 eV": 0.36}, "shares_at_the_fermi_level_percent": {"Pd 4d": 22, "Au 5d": 18, "Sc 3d": 18, "the rest": 42}, "states_at_the_fermi_level_per_eV_per_atom_of_its_element": {"Sc 3d": 0.76, "Pd 4d": 0.47, "Au 5d": 0.097}}, "structure": {"cell": {"a": 14.797, "b": 4.068, "c": 6.474, "beta": 104.8}, "sites": [["Sc", "2a", 0, 0, 0], ["Pd", "4i", 0.2752, 0, 0.3674], ["Au", "4i", 0.094, 0, 0.45], ["Au", "4i", 0.1819, 0, 0.9119], ["Au", "4i", 0.362, 0, 0.8143], ["Au", "4i", 0.4532, 0, 0.2714]], "relaxed_in": "r²SCAN", "starting_structure": "a calculated one from the Alexandria database"}, "ground_state": {"method": "r²SCAN", "program": "our DFT code", "energy_above_hull_meV_per_atom": 23, "magnetic_order": "none"}, "notes_on_the_results": {"notes": ["Within 1.5 eV of the Fermi level the density of states, per eV and atom and averaged over about 0.1 eV, is highest (1.43) at −1.25 eV. Within 1.5 eV of the Fermi level it is lowest (0.27) at +0.70 eV.", "The rest of the states lies in shells that aren't named, such as most elements' outer s, or in no orbital, as between the atoms. At the Fermi level it is so large that the named shells are a poor description. Most metals' empty p shells aren't projected on, so their neighbours' counts and shares take in part of that weight."]}, "run_times": {"this_property": ["Our DFT code, r²SCAN single point with density of states (11 atoms, 486 k-points, 3,179-point k-mesh for the density of states): 1.9 min on 16 vCPUs (AMD EPYC)."]}}